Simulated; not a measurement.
{"material": "amorphous SiO₂/largely crystalline HfO₂ with an oxide layer of 50% La and 50% Zr", "family": "dipole layers between amorphous silica and largely crystalline hafnia", "design": {"dopant": "Zr", "codopant": "La", "share": 50}, "added_cations_1e14_per_cm2": {"La": 3.63, "Zr": 3.63}, "method": "Learned potentials made this structure. NEP89 quenched the two films, and PET-MAD relaxed them, and then, with every mass set to 25 u, melted the middle of the stack at 5000 K, held it at 3200 K for 4.5 ps, cooled it to 1400 K in 9 ps and then to 100 K, and relaxed it. r²SCAN at 500 eV (PAW, Γ point, dipole correction) then relaxed it for up to 12 steps, towards 0.12 eV/Å. Atoms tagged 0 stayed where the potentials put them, and those tagged 2 moved as one body. The undoped stacks' and crystalline oxides' values were calculated beforehand in the DFT code, with the same PAW files. A threshold shift is the vacuum step of a blank, which is the same stack with a layer of HfO₂, less this stack's.", "check_against_measurements": "This method missed its check: for six elements, differences between mean shifts were 0.32 V off, where 0.25 was allowed and predicting no change gives 0.44. That supports a large change's direction, and not its size. The other quantities are unchecked. No measured shift was compared for Zr.", "limits": "There is no silicon channel, gate metal or fixed charge, and the layer was put at the interface by hand. The potentials have no explicit long-range electrostatics. PET-MAD's energies favour large dipoles more than r²SCAN's do, so it probably exaggerates differences between layers. The slab's free faces can set its gap. The melt's height is fixed by an assumed volume for each oxide, which the added thickness mostly repeats.", "note": "This is one small glass. Its step scatters from glass to glass by 0.6 to 1.2 V, depending on the layer, so only the mean of many is a prediction. A state's shares are as the DFT code divides it among the atoms, and another division would give other shares.", "zero_of_the_shifts": "The blank only adds HfO₂ to HfO₂, which should shift nothing, yet its vacuum step lies 0.26 ± 0.05 V from that of the stack with no layer, for an unknown cause. So the zero of these shifts is unsure by about that much, and those from the blank were mostly more negative than the measured ones.", "threshold_shift_of_all_cells_V": {"mean": -0.437, "standard_error": 0.067, "cells": 128, "mean_from_the_stack_with_no_layer": -0.173}, "r2SCAN": {"vacuum_step_hafnia_less_silica_eV": -0.853, "slab_gap_eV": 4.219, "highest_filled_state_shares": {"Si": 0.0, "O": 0.97, "Hf": 0.03, "Zr": 0.0, "La": 0.0}, "lowest_empty_state_shares": {"Si": 0.01, "O": 0.39, "Hf": 0.27, "Zr": 0.24, "La": 0.08}, "threshold_shift_V": -0.655, "largest_force_left_eV_per_angstrom": 0.049, "dopants": {"La": {"effective_coordination_number": 5.66, "oxygen_bond_angstrom": 2.451, "share_of_its_oxygens_on_Si": 0.29, "share_of_its_oxygens_on_Hf": 0.62}, "Zr": {"effective_coordination_number": 5.21, "oxygen_bond_angstrom": 2.083, "share_of_its_oxygens_on_Si": 0.26, "share_of_its_oxygens_on_Hf": 0.63}}, "Si_O_Si_bridges": 43, "oxygens_on_one_Si": 10, "O_O_bonds": 0}, "structure_from_the_learned_potentials": {"cell_angstrom": [10.5, 10.5, 30.0], "elements": "Si O O O O O O Si O Si O O Si O Si Si O O O O O O O Si O Si Si Si O Si O O Si O Si O O O Si Si O O O O O O Si Si O O O O O O Si Si O O O O O Si Si O O O O Si O Si O Si O Hf Hf O Hf Hf Hf O O Hf Hf O O Hf Hf O Hf O O O O O O O Hf O Hf Hf O O O Hf O O O O O O Hf O O Hf O O O Hf O O O Hf O O O Hf O Hf O O O O O O O Hf Hf O Hf Hf O O O O Zr O O O O La O La La O Zr O O Zr O Zr O La O O O O", "tags": "0001010101010001011001101010100111000001011010011110001100101100101111101222212122212212112121222111122122112211111112222221122111212121122121111111111111111111111111", "positions_angstrom": [[4.192, 7.309, 6.539], [10.113, 2.678, 7.215], [5.676, 0.878, 5.417], [0.711, 2.288, 10.881], [7.445, 2.252, 6.923], [4.676, 7.188, 12.532], [2.158, 2.069, 6.694], [5.2, 8.672, 12.093], [2.629, 6.923, 6.312], [3.431, 3.124, 17.13], [1.363, 6.406, 8.64], [2.489, 6.664, 11.09], [7.486, 5.762, 8.874], [6.693, 7.176, 8.76], [5.198, 10.013, 6.236], [8.754, 0.256, 9.98], [8.448, 8.192, 6.673], [7.884, 5.372, 10.4], [8.55, 6.378, 12.949], [10.499, 6.681, 6.272], [5.989, 3.708, 5.549], [3.26, 2.631, 11.004], [0.116, 7.66, 10.722], [3.377, 1.341, 7.489], [1.61, 9.39, 11.929], [1.363, 6.176, 7.012], [2.543, 10.148, 13.012], [5.959, 2.256, 6.299], [6.502, 6.025, 15.117], [1.162, 3.162, 7.375], [6.44, 9.789, 7.257], [6.844, 4.441, 12.537], [1.117, 6.452, 10.243], [10.26, 10.298, 10.379], [8.837, 1.728, 7.52], [5.156, 6.067, 6.18], [8.263, 9.516, 9.076], [6.666, 4.734, 7.919], [5.213, 7.354, 9.377], [0.374, 3.704, 11.646], [4.788, 8.552, 5.633], [5.746, 9.625, 16.289], [4.81, 6.007, 10.172], [4.737, 2.256, 7.399], [7.875, 0.386, 11.318], [1.644, 3.34, 8.931], [6.424, 5.077, 6.325], [7.958, 10.105, 12.749], [2.03, 9.636, 14.445], [4.216, 2.714, 13.655], [2.934, 3.34, 18.733], [8.926, 6.031, 8.19], [8.643, 1.626, 9.127], [3.774, 10.405, 6.905], [2.97, 2.776, 12.613], [8.196, 5.103, 11.995], [4.245, 7.67, 8.137], [7.83, 5.786, 5.825], [5.199, 8.602, 10.462], [1.404, 4.589, 6.689], [1.529, 3.675, 12.866], [0.102, 9.124, 11.433], [8.938, 6.659, 6.68], [8.978, 0.225, 6.908], [4.151, 9.785, 12.742], [2.813, 1.052, 8.987], [0.54, 5.029, 10.736], [2.112, 2.202, 9.961], [2.384, 1.237, 12.94], [3.93, 6.08, 11.546], [6.658, 9.064, 12.724], [8.029, 9.513, 7.465], [6.438, 3.013, 14.993], [9.531, 1.41, 24.156], [4.283, 9.244, 23.055], [0.784, 7.804, 24.58], [6.032, 1.408, 24.157], [7.898, 5.848, 18.466], [9.531, 6.66, 24.155], [4.387, 8.968, 20.978], [2.533, 8.127, 22.763], [7.781, 9.246, 23.058], [2.533, 6.656, 24.152], [6.564, 4.186, 19.356], [0.779, 5.364, 24.522], [0.782, 3.993, 23.054], [9.364, 8.308, 20.231], [7.777, 5.366, 24.529], [2.72, 2.167, 20.499], [1.812, 0.863, 19.129], [7.783, 2.558, 24.582], [4.383, 6.4, 20.543], [6.032, 2.879, 22.767], [5.744, 6.51, 18.449], [7.783, 7.808, 24.583], [4.282, 7.805, 24.581], [7.781, 3.996, 23.056], [4.199, 1.714, 16.897], [7.537, 9.498, 17.077], [6.192, 0.336, 20.508], [7.559, 9.25, 20.985], [2.532, 2.876, 22.762], [4.28, 2.555, 24.581], [5.924, 7.744, 20.256], [7.777, 0.117, 24.531], [9.52, 0.157, 22.571], [6.101, 9.386, 18.932], [3.959, 5.435, 14.909], [0.785, 2.555, 24.58], [2.528, 0.152, 22.57], [2.591, 7.444, 20.71], [7.819, 7.35, 17.083], [4.136, 3.606, 20.963], [4.87, 6.294, 16.427], [10.09, 2.481, 18.362], [1.111, 3.399, 20.797], [7.738, 0.672, 13.925], [0.783, 9.243, 23.054], [9.531, 8.131, 22.767], [6.027, 0.156, 22.571], [0.779, 0.114, 24.524], [4.282, 3.994, 23.054], [2.529, 5.402, 22.569], [7.483, 1.692, 20.23], [2.638, 8.338, 18.995], [6.032, 6.657, 24.156], [6.026, 5.405, 22.569], [4.707, 4.719, 19.409], [7.998, 4.216, 17.181], [0.74, 8.539, 20.954], [4.283, 0.114, 24.526], [10.308, 0.757, 16.096], [6.033, 8.13, 22.767], [4.42, 1.053, 19.924], [9.52, 5.406, 22.57], [8.052, 2.79, 18.678], [0.113, 0.539, 18.074], [9.532, 2.881, 22.767], [2.532, 1.407, 24.154], [1.304, 7.241, 17.777], [4.282, 5.363, 24.525], [7.758, 6.895, 20.255], [9.103, 4.495, 19.558], [2.293, 3.334, 16.056], [8.542, 6.632, 15.03], [1.055, 9.319, 17.236], [9.485, 9.327, 12.684], [9.538, 4.937, 15.039], [9.358, 3.88, 12.198], [3.785, 10.102, 18.076], [3.103, 7.136, 16.732], [5.437, 0.99, 14.826], [1.534, 5.232, 15.073], [1.728, 6.022, 19.631], [5.457, 4.433, 13.911], [7.753, 1.166, 17.292], [9.208, 9.736, 18.768], [0.234, 9.365, 15.377], [4.506, 4.449, 17.29], [0.513, 4.36, 19.118], [9.886, 7.032, 18.785], [8.69, 2.73, 15.367], [8.674, 8.994, 15.415], [3.906, 4.712, 12.347], [0.252, 7.323, 15.682], [0.927, 5.267, 17.332]]}, "structure_after_r2SCAN": {"cell_angstrom": [10.5, 10.5, 30.0], "elements": "Si O O O O O O Si O Si O O Si O Si Si O O O O O O O Si O Si Si Si O Si O O Si O Si O O O Si Si O O O O O O Si Si O O O O O O Si Si O O O O O Si Si O O O O Si O Si O Si O Hf Hf O Hf Hf Hf O O Hf Hf O O Hf Hf O Hf O O O O O O O Hf O Hf Hf O O O Hf O O O O O O Hf O O Hf O O O Hf O O O Hf O O O Hf O Hf O O O O O O O Hf Hf O Hf Hf O O O O Zr O O O O La O La La O Zr O O Zr O Zr O La O O O O", "tags": "0001010101010001011001101010100111000001011010011110001100101100101111101222212122212212112121222111122122112211111112222221122111212121122121111111111111111111111111", "positions_angstrom": [[4.192, 7.309, 6.539], [10.113, 2.678, 7.215], [5.676, 0.878, 5.417], [0.581, 2.172, 10.75], [7.445, 2.252, 6.923], [4.616, 7.106, 12.52], [2.158, 2.069, 6.694], [5.091, 8.587, 12.085], [2.629, 6.923, 6.312], [3.1, 2.459, 17.078], [1.363, 6.406, 8.64], [2.474, 6.568, 11.067], [7.486, 5.762, 8.874], [6.693, 7.176, 8.76], [5.198, 10.013, 6.236], [8.758, 0.247, 9.99], [8.448, 8.192, 6.673], [7.83, 5.305, 10.38], [8.35, 6.108, 12.967], [10.499, 6.681, 6.272], [5.989, 3.708, 5.549], [3.084, 2.311, 11.141], [0.007, 7.483, 10.656], [3.377, 1.341, 7.489], [1.541, 9.096, 11.847], [1.363, 6.176, 7.012], [2.35, 9.763, 13.062], [5.959, 2.256, 6.299], [6.216, 5.506, 15.055], [1.162, 3.162, 7.375], [6.44, 9.789, 7.257], [6.731, 4.11, 12.406], [1.104, 6.34, 10.238], [10.241, 10.198, 10.388], [8.837, 1.728, 7.52], [5.156, 6.067, 6.18], [8.263, 9.516, 9.076], [6.666, 4.734, 7.919], [5.213, 7.354, 9.377], [0.276, 3.553, 11.581], [4.788, 8.552, 5.633], [5.496, 9.081, 16.231], [4.818, 5.993, 10.144], [4.737, 2.256, 7.399], [7.888, 0.331, 11.342], [1.644, 3.34, 8.931], [6.424, 5.077, 6.325], [7.922, 9.931, 12.706], [1.831, 9.084, 14.414], [3.982, 2.298, 13.618], [2.599, 2.605, 18.687], [8.926, 6.031, 8.19], [8.643, 1.626, 9.127], [3.774, 10.405, 6.905], [2.665, 2.27, 12.711], [8.051, 4.873, 11.95], [4.245, 7.67, 8.137], [7.83, 5.786, 5.825], [5.128, 8.595, 10.458], [1.404, 4.589, 6.689], [1.362, 3.354, 12.862], [0.016, 8.939, 11.364], [8.938, 6.659, 6.68], [8.978, 0.225, 6.908], [3.996, 9.63, 12.793], [2.813, 1.052, 8.987], [0.564, 4.909, 10.763], [2.036, 2.134, 9.939], [1.984, 0.835, 13.074], [3.927, 5.978, 11.519], [6.54, 9.013, 12.688], [8.029, 9.513, 7.465], [6.302, 2.541, 14.847], [9.263, 0.531, 24.109], [4.015, 8.365, 23.008], [0.516, 6.926, 24.533], [5.764, 0.53, 24.11], [7.682, 5.171, 18.406], [9.263, 5.781, 24.108], [4.137, 8.169, 20.928], [2.265, 7.248, 22.716], [7.513, 8.368, 23.012], [2.264, 5.777, 24.105], [6.314, 3.451, 19.366], [0.511, 4.485, 24.475], [0.514, 3.114, 23.007], [9.086, 7.615, 20.194], [7.509, 4.487, 24.482], [2.445, 1.386, 20.468], [1.549, 0.127, 19.093], [7.515, 1.68, 24.535], [4.108, 5.62, 20.479], [5.764, 2.0, 22.72], [5.513, 5.767, 18.396], [7.515, 6.929, 24.536], [4.013, 6.926, 24.534], [7.513, 3.117, 23.01], [3.885, 1.063, 16.812], [7.255, 8.874, 17.072], [5.918, -0.436, 20.478], [7.27, 8.473, 20.937], [2.264, 1.998, 22.715], [4.012, 1.676, 24.534], [5.657, 6.968, 20.18], [7.509, -0.762, 24.484], [9.252, -0.722, 22.524], [5.84, 8.657, 18.864], [3.737, 4.737, 14.892], [0.516, 1.676, 24.533], [2.26, -0.727, 22.523], [2.336, 6.711, 20.634], [7.558, 6.724, 17.056], [3.88, 2.796, 20.905], [4.595, 5.592, 16.4], [9.814, 1.772, 18.307], [0.831, 2.6, 20.764], [7.783, 0.358, 13.988], [0.515, 8.364, 23.007], [9.263, 7.252, 22.72], [5.759, -0.723, 22.524], [0.511, -0.765, 24.477], [4.014, 3.115, 23.007], [2.261, 4.523, 22.522], [7.2, 0.934, 20.193], [2.392, 7.62, 18.928], [5.764, 5.778, 24.109], [5.758, 4.526, 22.522], [4.454, 3.945, 19.384], [7.685, 3.528, 17.178], [0.477, 7.794, 20.896], [4.014, -0.765, 24.48], [10.116, 0.124, 16.085], [5.765, 7.251, 22.72], [4.15, 0.278, 19.871], [9.252, 4.527, 22.523], [7.781, 2.093, 18.68], [-0.141, -0.161, 18.059], [9.264, 2.002, 22.72], [2.264, 0.528, 24.107], [0.999, 6.581, 17.748], [4.014, 4.484, 24.478], [7.505, 6.157, 20.203], [8.894, 3.813, 19.474], [1.958, 2.705, 16.013], [8.28, 6.132, 15.035], [0.805, 8.658, 17.192], [9.394, 9.087, 12.611], [9.258, 4.427, 14.984], [9.259, 3.712, 12.07], [3.522, 9.417, 17.976], [2.796, 6.393, 16.67], [5.331, 0.544, 14.859], [1.323, 4.709, 15.077], [1.415, 5.311, 19.6], [5.305, 3.978, 13.763], [7.46, 0.521, 17.255], [8.928, 9.079, 18.754], [-0.011, 8.783, 15.317], [4.2, 3.742, 17.28], [0.305, 3.607, 19.064], [9.598, 6.406, 18.713], [8.575, 2.208, 15.401], [8.429, 8.413, 15.397], [3.926, 4.598, 12.258], [0.002, 6.747, 15.651], [0.596, 4.611, 17.298]]}, "run_times": ["melt and quench of 2 cells with the learned potential PET-MAD, 64 runs (166 atoms): 2,901 to 5,282 s each on 4 vCPUs (AMD EPYC, Intel Xeon).", "r²SCAN relaxation, 128 runs (166 atoms): 140 to 1,942 s each on 16 vCPUs (AMD EPYC, Intel Xeon).", "HSE06 single point, 4 runs (166 atoms): 425 to 568 s each on 16 vCPUs (AMD EPYC)."]}